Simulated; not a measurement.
{"formula": "AgIn2SbTe2", "space_group": "I-4m2", "property": "phonon spectrum", "method": {"name": "harmonic phonons by finite displacements in r²SCAN+rVV10", "program": "The DFT code for the forces and phonopy 4.13 for the interpolation, with our own scripts for the force constants and sums", "known_error": "In our tests of r²SCAN on insulators without moments, the highest optical frequency at Γ, without any longitudinal shift, was typically 1.3% from the measured one (91 crystals) and the entropy at 298 K 1.2% (62), with nine in ten within about 6 and 4%, but one soft polar mode was 30% too low."}, "notes": ["The force constants are from frozen waves at 4 distinct wavevectors, on a superlattice that is at least 9 Å across. The softest waves were calculated again with more k-points.", "The band gap in r²SCAN+rVV10 is too small for Born charges, so the LO–TO splitting is left out near Γ, and the top of each band of modes may be too low. So may the highest frequency, and any gap between the bands may be too wide or not be real.", "The sums over the modes are given whether or not the crystal survives to each temperature, and leave out anharmonicity and thermal expansion.", "An instability between the calculated wavevectors could be missed, as could a weak one to a uniform strain.", "The Debye temperature is that of a Debye spectrum with the same mean frequency, and can lie far from the usual one, which rests on the sound waves.", "A negative frequency is an imaginary one.", "Wavevectors q are in the reciprocal axes of the conventional cell.", "The values leave out spin–orbit coupling.", "The remaining notes are on the crystal's structure and ground state.", "r²SCAN+rVV10 puts Cu's and Ag's filled d levels too high, so such a compound's gap is typically 0.6 to 1.1 eV too narrow, and can close.", "With spin–orbit coupling a gap in r²SCAN+rVV10 is usually too narrow, so it needn't be nearer the real one than the gap without."], "caution": "Some of these results are doubtful; see the notes after them.", "structure": {"cell": {"a": 4.562, "c": 19.532}, "sites": [["Ag", "2a", 0, 0, 0], ["In", "4e", 0, 0, 0.3338], ["Sb", "2c", 0, 0.5, 0.25], ["Te", "4f", 0, 0.5, 0.5804]], "relaxed_in": "r²SCAN+rVV10", "starting_structure": "a calculated one, made by putting other elements into a structure from the Materials Project or the Crystallography Open Database and relaxing it with the learned potential PET-OMat"}, "values": {"has_imaginary_modes": false, "highest_frequency_cm-1": 190, "optical_frequencies_at_gamma_cm-1": [27, 27, 38, 38, 92, 96, 132, 132, 135, 154, 154, 176, 179, 179, 181], "frequencies_at_zone_boundary_cm-1": {"q = (0, 0, 1)": [22, 22, 26, 26, 36, 36, 50, 55, 112, 132, 132, 137, 154, 154, 175, 179, 179, 190], "q = (1/2, 0, 1/2)": [22, 28, 32, 35, 44, 48, 89, 102, 109, 132, 137, 138, 153, 157, 163, 175, 179, 181], "q = (1/2, 1/2, 0)": [24, 38, 44, 47, 50, 52, 108, 116, 123, 128, 134, 144, 149, 157, 159, 174, 175, 177]}, "dispersion_cm-1": {"(ζ, 0, 0)": {"ζ = 0": [0, 0, 0, 27, 27, 38, 38, 92, 96, 132, 132, 135, 154, 154, 176, 179, 179, 181], "ζ = 1/4*": [19, 21, 27, 36, 39, 53, 60, 97, 99, 132, 132, 137, 153, 157, 166, 177, 179, 182], "ζ = 1/2*": [22, 32, 32, 35, 39, 50, 89, 102, 110, 132, 136, 139, 153, 157, 163, 175, 179, 181], "ζ = 3/4*": [15, 23, 26, 27, 37, 53, 79, 80, 112, 131, 132, 137, 154, 157, 167, 179, 181, 184], "ζ = 1": [22, 22, 26, 26, 36, 36, 50, 55, 112, 132, 132, 137, 154, 154, 175, 179, 179, 190]}, "(ζ, ζ, 0)": {"ζ = 0": [0, 0, 0, 27, 27, 38, 38, 92, 96, 132, 132, 135, 154, 154, 176, 179, 179, 181], "ζ = 1/8*": [-13, 20, 30, 35, 41, 45, 52, 94, 96, 131, 132, 136, 153, 156, 170, 178, 181, 181], "ζ = 1/4*": [8, 23, 29, 40, 56, 66, 78, 99, 106, 130, 132, 139, 153, 159, 160, 175, 180, 181], "ζ = 3/8*": [22, 28, 32, 42, 57, 66, 105, 105, 121, 128, 130, 143, 152, 155, 161, 173, 177, 179], "ζ = 1/2": [24, 38, 44, 47, 50, 52, 108, 116, 123, 128, 134, 144, 149, 157, 159, 174, 175, 177]}, "(0, 0, ζ)": {"ζ = 0": [0, 0, 0, 27, 27, 38, 38, 92, 96, 132, 132, 135, 154, 154, 176, 179, 179, 181], "ζ = 1/4*": [8, 8, 14, 27, 27, 38, 38, 85, 102, 132, 132, 135, 154, 154, 175, 179, 179, 183], "ζ = 1/2*": [15, 15, 27, 27, 28, 37, 37, 75, 107, 132, 132, 136, 154, 154, 174, 179, 179, 186], "ζ = 3/4*": [20, 20, 27, 27, 36, 36, 40, 64, 111, 132, 132, 137, 154, 154, 175, 179, 179, 189], "ζ = 1": [22, 22, 26, 26, 36, 36, 50, 55, 112, 132, 132, 137, 154, 154, 175, 179, 179, 190]}}, "density_of_states": {"bin_width_cm-1": 10, "percent_of_modes": [1, 2, 10, 8, 6, 6, 2, 1, 2, 3, 5, 3, 3, 12, 2, 12, 4, 12, 6]}, "mean_frequency_cm-1": 107, "mean_frequency_by_element_cm-1": {"Ag": 79, "In": 113, "Sb": 123, "Te": 106}, "debye_temperature_of_the_mean_frequency_K": 205, "widest_gap_cm-1": 0, "zero_point_energy_meV_per_atom": 19.8, "vibrational_free_energy_meV_per_atom": {"50 K": 17, "100 K": 9, "200 K": -23, "298 K": -67, "600 K": -245, "1000 K": -541}, "vibrational_entropy_J_per_K_mol_atoms": {"50 K": 11.0, "100 K": 22.5, "200 K": 37.7, "298 K": 47.3, "600 K": 64.5, "1000 K": 77.2}, "isochoric_heat_capacity_J_per_K_mol_atoms": {"50 K": 12.7, "100 K": 19.9, "200 K": 23.5, "298 K": 24.3, "600 K": 24.8, "1000 K": 24.9}, "isochoric_specific_heat_at_298_K_J_per_g_K": 0.204, "mean_on_site_force_constant_N_per_m": {"Ag": 52, "In": 111, "Sb": 136, "Te": 103}, "rms_displacement_along_one_axis_at_298_K_Å": null, "rms_displacement_along_one_axis_at_0_K_Å": null, "rms_displacement_by_axis_at_298_K_Å": null}, "ground_state": {"method": "r²SCAN+rVV10", "program": "dft", "energy_above_hull_meV_per_atom": 17, "magnetic_order": "none"}, "notes_on_the_results": {"notes": ["With so small a gap the electrons are smeared by 0.15 eV, as a metal's are, which can put some of them across it.", "No mode is imaginary at the wavevectors that were calculated. Between them the interpolation dips to 13i cm⁻¹ in a few modes, which is probably its own error. Calculated directly at q = (1/6, 1/6, 0), where it gave 12i, the lowest mode is 25 cm⁻¹.", "The zone's boundary is listed only where a wave doubles the cell. The softest mode there has 44% of its kinetic energy on Ag, 40% on Te and 10% on In, and moves the atoms mostly perpendicular to c. Ag moves furthest.", "The spectrum has no gap wider than 6 cm⁻¹.", "The displacements are unsettled and may be far off, and the sums at 50 to 200 K are less sure than the rest, since they rest on the longest waves, which the interpolation makes too soft.", "The dispersion's lines are in the reciprocal axes of the conventional cell, and run from Γ up to the wave that doubles the primitive cell. A point with * is interpolated, which is least sure for the lowest branches, and can make a real mode imaginary. On a superlattice under 10 Å across, a low mode with * can be off by half or more, as one was in our test of HfVGe. Here the interpolation may well make the lowest modes too soft. Without the LO–TO splitting, its longitudinal modes may be too low at ζ = 0, and any interpolated point is less sure."]}, "run_times": {"this_property": ["r²SCAN+rVV10 single point (6 atoms, 512 k-points): 23 s on 4 vCPUs (AMD EPYC).", "r²SCAN+rVV10 single point, 56 runs: from 17 s (6 atoms, 512 k-points) to 4.7 min (36 atoms, 80 k-points) on 16 vCPUs (AMD EPYC), summing to 66 min.", "phonopy, phonon spectrum and thermal properties from given force constants (6 atoms): 2 s on 4 vCPUs (AMD EPYC).", "phonopy, phonon density of states from given force constants (6 atoms): 1 s on 4 vCPUs (AMD EPYC).", "phonopy, phonon dispersion from given force constants (6 atoms): 1 s on 4 vCPUs (AMD EPYC).", "Together these used 18 vCPU-hours."]}}